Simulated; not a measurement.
{"property": "core-level binding energies and their shifts (XPS)", "surface": "bare Mo(110)", "species": "BuOH (butanol), adsorbed whole. Its O is bonded to 1 Mo of the surface.", "structure_from": "r²SCAN+rVV10 in our DFT code relaxed it, after a search with a learned potential. It's the lowest structure found in which the adsorbate stays whole, and its reactions, which may lead lower, weren't searched for. In that functional it lies at -1.28 eV from the clean slab and the free adsorbate.", "series": ["Core levels after adsorption of water and the alcohols, ROH, on bare Mo(110), changing the group R", "Core levels after adsorption of butyl compounds, BuX, on bare Mo(110), changing the head group X", "Core levels after adsorption of BuOH on the close-packed faces of bare metals, changing the metal", "Core levels after adsorption of BuOH on the metals, nitrides and oxides that meet in selective deposition, changing the surface"], "slab": "The slab was cut from the bulk crystal, with 4 atomic layers. The lowest 2 are held at the bulk's places. Here its cell has 64 Mo, 4 C, O and 10 H in all, on 1.12 nm², which makes 0.89 of the added species per nm².", "definition": "A binding energy is the energy that takes one electron out of that atom's core shell, with the other electrons relaxed and the nuclei held, as in the main line of an X-ray photoelectron spectrum (XPS). It counts from the Fermi level. For a shift from a gas, the clean face's work function is added. A shift is this line less the other, so that a positive one is a higher binding energy. Its initial-state part is the change in the depth of the shell's Kohn–Sham level without a hole, and its final-state part is the rest, which is negative where the hole is better screened. Satellites, multiplets and vibrations are left out.", "method": "Plane-wave PAW DFT in VASP 6.6.1, in r²SCAN, RPBE and PBEsol, all on that one structure, with a cutoff of 450 eV, real-space projectors, Gaussian smearing of 0.15 eV, a Γ-centred 3×3 mesh, and the Coulomb kernel cut off across the vacuum. The PAW files are Mo_sv, C, O and H. Each energy is the difference of two self-consistent total energies, with and without the hole (ΔSCF). The hole is spherical and has no spin, and the rest of the core is frozen. The runs have no spin. The electron goes to the Fermi level. Our own classical correction, for a charge and its mirror image with the calculated dipole, takes out the repulsion of the hole's periodic images. Charges are Bader's, from critic2, and count the hole's own. They're only a rough guide to a shift, since a hole makes its atom's basin swell, and the border between two atoms of one element moves easily. So a species' gain of Bader electrons overstates what the hole draws from the slab, most of all where its atom is bonded to the surface. A bond here is a distance within about 0.4 Å of the sum of two covalent radii.", "scale": "The calculation gives only differences, so each functional is made to match one measured line of each element, which no shift depends on: O 1s at 539.9 eV in H2O gas (as given by Ozaki et al., 2016); C 1s at 290.84 eV in CH4 gas (as given by Wang and Chong, 2025); Mo 3d5/2 at 227.9 eV from the Fermi level in molybdenum (as given by the X-Ray Data Booklet).", "known_errors": "Our lab check was on faces of metals, clean and with atoms or small molecules. r²SCAN missed 19 measured shifts of the substrate's own top atoms by 0.07 eV on average, or 20% of their mean size (RPBE by 0.06 eV and PBEsol by 0.06 eV), and by 0.1 at most, and had the right sign in 15 of the 15 of 0.2 eV or more. It missed 34 binding energies by 0.20 eV on average, or 0.05% (RPBE by 0.26 eV and PBEsol by 0.27 eV), and by 0.7 at most. In a change of those from one species or surface to another it missed by 0.29 eV, or 23% of the changes' mean size. That met our own marks. It had no case like this one, with such a species on this sort of substrate, so these values' errors may be larger. On the molecules by which we chose the PAW files, r²SCAN's shifts differed on average from those of all-electron PySCF, whose whole core relaxes, by 0.03 eV for O (2%; 8 molecules; 0.05 eV in the final-state part alone), 0.05 eV for C (1%; 10 molecules; 0.03 eV in the final-state part alone) and 0.17 eV for Mo (3%; 4 molecules; 0.04 eV in the final-state part alone). In tests on Al, Cu or Ru, a line moved by 0.02 eV on average and 0.07 at most with the holes twice as far apart, at the same coverage (6 holes, in PBEsol); by 0.01 eV on average and 0.02 at most with a finer k-mesh (6 holes, in PBEsol); by 0.04 eV on average and 0.14 at most with a cutoff of 600 eV and exact projectors (6 holes, in r²SCAN). At the top of a tall species the holes' distance moved one by 0.11 eV. No thicker slab of a metal was tested. No shift of a surface species from a free molecule was checked against measurements, and such a one also has the error of the face's vacuum level. The lines are for this coverage, and include the field of the species in the other cells. In three PBEsol tests outside metals, a quarter of the coverage moved a line by 0.14 to 0.37 eV, or 14 to 27% of the species' change to the vacuum level. A line also depends on its structure: bonds 0.02 Å shorter moved one molecule's Hf 4f by 0.22 eV.", "substrate": {"about": "Its own lines are of a hole in a supercell of 64 atoms of the bulk crystal, at the slab's calculated lattice. The scales' crystals have lattices of their own, so even a pure metal's line can differ a little from the one that sets its scale.", "binding_energy_eV": {"Mo 3d5/2": {"r²SCAN": 227.9, "RPBE": 227.9, "PBEsol": 227.9}}, "clean_face's_work_function_eV": {"r²SCAN": 4.63, "RPBE": 4.45, "PBEsol": 4.74}, "work_function_with_the_species_in_r²SCAN_eV": 3.61}, "lines": [{"line": "O 1s", "atom": "O1", "which_is": "O in BuOH, bonded to H and C, and to Mo of the surface", "atoms_like_it_with_itself": 1, "bond_lengths_ang": {"H": [0.97], "C": [1.45], "surface Mo": [2.23]}, "height_over_the_clean_face's_outermost_heavy_atom_ang": 2.3, "binding_energy_eV": {"r²SCAN": 533.51, "RPBE": 533.44, "PBEsol": 533.47}, "shifts": [{"from": "free BuOH's O bonded to H and C", "eV": {"r²SCAN": -0.5, "RPBE": -0.71, "PBEsol": -0.49}, "initial-state_part_in_r²SCAN_eV": 2.71, "final-state_part_in_r²SCAN_eV": -3.21}], "in_r²SCAN": {"bader_charge_without_and_with_the_hole_e": [-1.25, -0.88], "species'_gain_of_bader_electrons_with_the_hole": 0.49, "correction_for_the_hole's_images_already_included_eV": -0.01}}, {"line": "C 1s", "atom": "C2", "which_is": "C in BuOH, bonded to 2 H, O and C", "atoms_like_it_with_itself": 1, "bond_lengths_ang": {"H": [1.09, 1.09], "O": [1.45], "C": [1.51]}, "height_over_the_clean_face's_outermost_heavy_atom_ang": 3.4, "binding_energy_eV": {"r²SCAN": 286.82, "RPBE": 286.71, "PBEsol": 286.66}, "shifts": [{"from": "free BuOH's C bonded to 2 H, O and C", "eV": {"r²SCAN": -0.64, "RPBE": -0.84, "PBEsol": -0.7}, "initial-state_part_in_r²SCAN_eV": 1.71, "final-state_part_in_r²SCAN_eV": -2.35}], "in_r²SCAN": {"bader_charge_without_and_with_the_hole_e": [0.44, -0.65], "species'_gain_of_bader_electrons_with_the_hole": 0.46, "correction_for_the_hole's_images_already_included_eV": -0.05}}, {"line": "C 1s", "atom": "C3", "which_is": "C in BuOH, bonded to 2 H and 2 C", "atoms_like_it_with_itself": 2, "bond_lengths_ang": {"H": [1.1, 1.1], "C": [1.52, 1.52]}, "height_over_the_clean_face's_outermost_heavy_atom_ang": 3.7, "binding_energy_eV": {"r²SCAN": 285.18, "RPBE": 285.16, "PBEsol": 285.09}, "shifts": [{"from": "free BuOH's C bonded to 2 H and 2 C (the mean of 2 such atoms, at 290.44 eV in r²SCAN, which lie from 290.39 to 290.48)", "eV": {"r²SCAN": -0.63, "RPBE": -0.79, "PBEsol": -0.67}, "initial-state_part_in_r²SCAN_eV": 1.45, "final-state_part_in_r²SCAN_eV": -2.08}], "in_r²SCAN": {"bader_charge_without_and_with_the_hole_e": [0.1, -1.07], "species'_gain_of_bader_electrons_with_the_hole": 0.37, "range_of_the_like_atoms'_initial-state_shifts_from_this_one_eV": [0.0, 0.15], "correction_for_the_hole's_images_already_included_eV": -0.09}}, {"line": "C 1s", "atom": "C4", "which_is": "C in BuOH, bonded to 3 H and C", "atoms_like_it_with_itself": 1, "bond_lengths_ang": {"H": [1.09, 1.09, 1.1], "C": [1.52]}, "height_over_the_clean_face's_outermost_heavy_atom_ang": 3.8, "doubt": "With a hole in every cell the work function is under 2 eV, so the species probably draws too many electrons. In one such test, putting the holes twice as far apart cut those by 30%, and the line by 0.11 eV.", "binding_energy_eV": {"r²SCAN": 284.88, "RPBE": 284.88, "PBEsol": 284.77}, "shifts": [{"from": "free BuOH's C bonded to 3 H and C", "eV": {"r²SCAN": -0.92, "RPBE": -1.07, "PBEsol": -0.94}, "initial-state_part_in_r²SCAN_eV": 1.16, "final-state_part_in_r²SCAN_eV": -2.08}], "in_r²SCAN": {"bader_charge_without_and_with_the_hole_e": [0.04, -1.11], "species'_gain_of_bader_electrons_with_the_hole": 0.33, "correction_for_the_hole's_images_already_included_eV": -0.11}}, {"line": "Mo 3d5/2", "atom": "Mo5", "which_is": "surface Mo bonded to 10 Mo, and to O of the species", "atoms_like_it_with_itself": 1, "bond_lengths_ang": {"Mo": "2.72 to 3.18", "species O": [2.23]}, "height_over_the_clean_face's_outermost_heavy_atom_ang": 0.1, "binding_energy_eV": {"r²SCAN": 227.92, "RPBE": 227.88, "PBEsol": 227.9}, "shifts": [{"from": "the substrate's own line", "eV": {"r²SCAN": 0.02, "RPBE": -0.02, "PBEsol": 0.0}, "initial-state_part_in_r²SCAN_eV": 0.16, "final-state_part_in_r²SCAN_eV": -0.14}], "in_r²SCAN": {"bader_charge_without_and_with_the_hole_e": [0.19, -0.24], "correction_for_the_hole's_images_already_included_eV": 0.0}}], "agreement_of_the_functionals": {"shifts_whose_sign_they_agree_on": 4, "shifts_whose_sign_they_disagree_on": 0, "other_shifts_within_0.1_eV_of_zero_in_one_or_more": 1, "their_mean_span": "0.15 eV, or 28% of the shifts' mean size"}, "clean_face's_top_atoms'_binding_energies_in_r²SCAN_eV": ["Mo bonded to 10 Mo, 0.0 Å deep: 227.71", "Mo bonded to 14 Mo, 2.1 Å deep: 228.03"], "structure": {"about": "In Å, with z along the outward normal. The atoms with lines are numbered, and the rest of the species and the slab's nearest atoms follow.", "cell_ang": [[10.891, 0.0, 0.0], [-3.63, 10.268, 0.0], [0.0, 0.0, 22.0]], "atoms": ["O1 0.00 0.00 0.00", "C2 -0.88 -0.53 1.02", "C3 -2.04 1.71 1.36", "C4 -3.39 2.42 1.43", "Mo5 -0.10 -0.07 -2.23", "C -2.19 0.22 1.11", "H -4.00 2.03 2.25", "H -3.28 3.49 1.56", "H -3.96 2.25 0.51", "H -1.47 1.88 2.28", "H -1.46 2.17 0.54", "H -2.79 -0.24 1.89", "H -2.76 0.06 0.17", "H -0.34 -0.49 1.97", "H -1.03 -1.57 0.74", "H 0.33 0.87 0.25", "Mo -2.84 -0.07 -2.35", "Mo 0.80 -2.64 -2.35", "Mo 2.63 -0.06 -2.35", "Mo -1.01 -1.35 -4.47", "Mo 0.80 1.22 -4.47", "Mo -1.01 2.52 -2.36", "Mo -3.74 2.51 -2.34", "Mo 1.69 -1.34 -4.46", "Mo -1.91 1.21 -4.46", "Mo -1.93 -2.65 -2.35", "Mo 1.72 2.53 -2.34"]}, "run_times": ["the ground state of a slab in VASP, in PBEsol and then RPBE and then r²SCAN (79 atoms): 3,090 s on 16 vCPUs (AMD EPYC).", "a core hole of a slab in VASP, in PBEsol and then RPBE and then r²SCAN, 5 runs (79 atoms): 2,343 to 3,723 s each on 16 vCPUs (AMD EPYC)."]}